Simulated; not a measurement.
{"formula": "C22H30N4O6", "space_group": "P-1", "property": "band gap", "method": {"name": "HSE06, without phonons or spin–orbit coupling, but for the values that name the coupling", "program": "dft", "known_error": ""}, "notes": ["Coordinates of k are in the reciprocal axes of the conventional cell."], "structure": {"cell": {"a": 5.877, "b": 7.158, "c": 13.102, "alpha": 95.82, "beta": 103.82, "gamma": 96.39}, "sites": [["C", "2i", 0.0206, 0.3371, 0.2793], ["C", "2i", 0.0012, 0.2861, 0.6553], ["C", "2i", 0.15, 0.6709, 0.2827], ["C", "2i", 0.1315, 0.6192, 0.6578], ["C", "2i", 0.1626, 0.4805, 0.25], ["C", "2i", 0.1466, 0.426, 0.6231], ["C", "2i", 0.2284, 0.7346, 0.005], ["C", "2i", 0.3024, 0.3792, 0.5569], ["C", "2i", 0.3247, 0.1796, 0.5192], ["C", "2i", 0.3444, 0.2601, 0.9094], ["C", "2i", 0.4476, -0.0009, 0.1333], ["H", "2i", 0.031, 0.1895, 0.2549], ["H", "2i", 0.0078, 0.1381, 0.6309], ["H", "2i", 0.0979, 0.8318, 0.9905], ["H", "2i", 0.1607, 0.6141, 0.0394], ["H", "2i", 0.2608, 0.7816, 0.2595], ["H", "2i", 0.2705, 0.1554, 0.4326], ["H", "2i", 0.1897, 0.1598, 0.8667], ["H", "2i", 0.2653, 0.682, 0.9303], ["H", "2i", 0.2228, 0.0736, 0.5502], ["H", "2i", 0.3041, 0.3015, 0.173], ["H", "2i", 0.3208, 0.3101, 0.9872], ["H", "2i", 0.3568, 0.6989, 0.5847], ["H", "2i", 0.3617, 0.3796, 0.8649], ["H", "2i", 0.379, 0.9402, 0.8143], ["H", "2i", 0.5106, 0.1595, 0.5425], ["O", "2i", 0.2707, 0.0815, 0.129], ["O", "2i", 0.2603, 0.7632, 0.6311], ["O", "2i", 0.3128, 0.4421, 0.1906], ["N", "2i", 0.4453, 0.8334, 0.0771], ["N", "2i", 0.4271, 0.5222, 0.5311]], "relaxed_in": "r²SCAN+rVV10", "starting_structure": "a measured one from the Crystallography Open Database"}, "values": {"band_gap_eV": 2.7, "gap_type": "indirect", "valence_top_at": "zone-boundary point k = (0, 0, 0.5)", "conduction_bottom_at": "zone-boundary point k = (0.5, 0, 0)", "least_direct_gap_eV": 2.77, "least_direct_gap_at": "zone-boundary point k = (0, 0, 0.5)", "band_gap_with_spin_orbit_eV": 2.7}, "ground_state": {"method": "r²SCAN+rVV10", "program": "dft", "energy_above_hull_meV_per_atom": 173, "band_gap_eV": 2.1, "magnetic_order": "none"}, "notes_on_the_results": {"notes": ["Spin–orbit coupling doesn't change the gap in r²SCAN on this structure, and so is taken not to change HSE06's.", "The remaining notes are on the crystal's structure and ground state.", "Its volume ends 9% smaller than in the measured structure from which it began. The calculation leaves out thermal and zero-point expansion."]}, "run_times": {"this_property": ["HSE06 single point with band energies (62 atoms, 24 k-points, bands at 4 k-points): 29 s on 32 vCPUs (AMD EPYC).", "r²SCAN single point, 2 runs (62 atoms): 7 s (24 k-points) and 21 s (96 k-points) on 16 vCPUs (AMD EPYC).", "r²SCAN single point with band energies, 2 runs (62 atoms, 24 k-points): 18 s (bands at 60 k-points) and 26 s (bands at 109 k-points) on 16 vCPUs (AMD EPYC).", "r²SCAN+SOC single point with band energies (62 atoms, 24 k-points, with a search for the band edges over many further k-points): 26 s on 16 vCPUs (AMD EPYC).", "Together these used 42 vCPU-minutes.", "Of these, the runs added for a study of the band edges with spin–orbit coupling (methods run: r²SCAN, r²SCAN+SOC) used 26 vCPU-minutes.", "A calculation may also rest on runs that weren't added for it."]}}